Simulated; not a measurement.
{"title": "On bare Cr₂O₃(01-12), WF₆ converts the oxide: one Cr atom leaves with F ligands, and the rest of the reagent stays", "sort": "conversion", "process": "A model of a step in thermal atomic layer etching. Materials and reagents are varied systematically, so this pair needn't be a known or workable etch.", "surface": "bare Cr₂O₃(01-12). The reacting atom is one of the top Cr atoms, chosen for its low coordination. It starts with 5 O as neighbours.", "notation": "Each energy is that of its equation's right side less the left, so it's negative where energy is released. What isn't in square brackets is a gas.", "series": [{"series": "On oxides, WF₆ converts the oxide: a metal atom leaves with F ligands, and the rest of the reagent stays", "what_changes": "the surface", "here": "bare Cr₂O₃(01-12)"}, {"series": "On bare Cr₂O₃(01-12), a reagent converts the oxide: one Cr atom leaves with F ligands, and the rest of the reagent stays", "what_changes": "the reagent", "here": "WF₆"}], "method": {"slab": "The slab was cut from the crystal, at r²SCAN+rVV10's lattice, as a stoichiometric and nonpolar one whose ending the learned potential PET-MAD chose. Both its sides were relaxed in r²SCAN+rVV10 before its lowest atoms were held. Its ions start in high spin, in an antiferromagnetic order. The searches for lower electronic states keep that order, and no Hubbard U is used. For this record DFT relaxed all but the 40 held atoms of the slab's 150 (Cr₆₀O₉₀), in a periodic cell of 11.22 by 11.79 Å at 86° (1.32 nm²) that is 30 Å high.", "dft": "Plane-wave PAW DFT in our DFT code, with a cutoff of 570 eV (around which the plane waves fade out), the Γ point alone, Gaussian smearing of 0.02 eV and a dipole correction. Each gas is one molecule in a box, at the same cutoff. Structures were converged on r²SCAN+rVV10's own forces, to 0.03 eV/Å unless a doubt says otherwise, by our optimiser, in which a learned potential only chooses the next point. Each energy is then a single point with a search for lower electronic states, magnetic ones included. The values in HSE06-D3(BJ), rev-vdW-DF2, RPBE and ωB97M-V are such single points on r²SCAN+rVV10's structures, and not those methods' own minima or saddles. RPBE has no dispersion term, so can put a state that dispersion binds, as it does a large adsorbed molecule, far too high.", "search": "Each changed surface was searched with the potential PET-MAD-S 1.6, learned from r²SCAN without spin, with D3(BJ) added, in 432 relaxations from random starts, short hot dynamics, ligands placed anew and hops of anions. That potential was shown Ga in place of Cr. The lowest forms were then annealed and ranked again by a second learned potential, for further starts. Only forms in which every ligand is whole and bonded to some metal atom or the new centre, and no other metal atom has moved by over 1.6 Å, were counted. Those counts include a deeper search, from new starts and with more moves of anions, for the surface with 1 W in place of its Cr atom, and 3 F adsorbed. Molecules' shapes and spins were searched with the learned potential OrbMol-v2. DFT relaxed the lowest one or few of each, and its own lowest is given. A lower form may exist."}, "known_errors": ["This sort of step hasn't been checked against measurements on surfaces.", "A search with twice the effort and another seed led DFT to a form of one of the changed surfaces over 0.1 eV lower in 11 of 46 repeated cases (by up to 1.33 eV). Those repeats were made without any deeper search. On halides, slabs with 1.5 to 2.1 times the atoms changed 12 cases' energies by 0.076 eV on average (2.1% of their mean size), and by at most 0.22. VASP, on the same structures and where it found the same total moments, changed 26 cases' energies by 0.035 eV on average (1.3% of their mean size), and by at most 0.18. A finer k-mesh changed 24 cases' energies by 0.007 eV on average (0.2% of their mean size), and by at most 0.08.", "With two or more ligands on the atom, one search alone can miss a far lower form. ", "Molecules and crystals passed our check of the changes between like cases, against measured or tabulated enthalpies, which include the vibrations that these energies lack. r²SCAN+rVV10's mean errors, with their shares of the enthalpies' mean size, were 0.17 eV (5%) for 19 sublimations of halides, 0.10 eV (9%) for 13 gaseous dimers and adducts, 0.31 eV (33%) for 9 gas reactions that each exchange two to four F for Cl (half of it from InF₃ alone) and 0.33 eV (35%) for 4 reactions that form gaseous acetylacetonates. In the first two groups its values mostly lie above the enthalpies. On r²SCAN+rVV10's structures the four shares were 4, 8, 50 and 52% in HSE06-D3(BJ); 11, 10, 39 and 46% in rev-vdW-DF2; 43, 42, 41 and 53% in RPBE; 4, 5, 35 and 24% in ωB97M-V.", "Energies are electronic ones, extrapolated to no smearing, with no zero-point, thermal or entropy terms and no spin–orbit coupling. They hold for this slab and coverage, and the slab's size wasn't varied for this case.", "These are differences between minima. No barrier was calculated, nor any decomposition of the ligands, and each gas is the one written molecule, though some would condense or form larger ones.", "A conversion counts from the free reagent and the bare surface, so it includes the binding of all that stays. The merely adsorbed reagent may lie far lower, so a negative value doesn't show that the oxide is etched."], "values": [{"quantity": "energy of the conversion", "definition": "[the starting surface] + WF₆ → [the surface with 1 W in place of its Cr atom, and 3 F adsorbed] + CrF₃", "eV": {"r²SCAN+rVV10": 0.39, "HSE06-D3(BJ)": -0.07, "rev-vdW-DF2": 0.39, "RPBE": 0.32}, "agreement": "The 3 methods with dispersion disagree on the sign, and span 0.46 eV, or 118% of r²SCAN+rVV10's value. RPBE, without dispersion, has the same sign as r²SCAN+rVV10."}], "notes": ["In the converted surface, 1 F lies under the surface, and no way there was calculated. So that state's energy isn't that of binding on top.", "In the converted surface, 1 of the surface's own O has changed site. That state's energy includes this, on which the methods can differ much."], "states": {"about": "All of these are r²SCAN+rVV10's, unless a key names another method. An atom's number is its place in the cell, and a bonded neighbour is any atom within about 1.3 times the sum of the covalent radii. Atoms' moments are Hirshfeld's. A slab's gap and edges are those of the whole thin slab at its k-points, surface states and underside included, so they aren't the material's own. Where a molecule has no bound empty level, its LUMO is a state of its box. The dipole is the whole cell's, and is positive where its positive end is on top. Numbers differ from state to state. Positions are those of the reacting atom, its ligands and their bonded neighbours, or of the atoms around a vacancy, with the vacuum along +z.", "each": [{"state": "the starting surface", "formula": "Cr₆₀O₉₀", "bonded_neighbours_Å": {"Cr60": "O133 1.88, O130 1.92, O131 1.94, O117 1.98, O127 2.04"}, "bonds_that_tie_it_to_the_surface_Å": {"Cr60": [1.88, 1.92, 1.94, 1.98, 2.04]}, "bader_charges_e": {"Cr60": 1.8}, "moments_muB": {"cell": 0.0, "Cr60": 2.66, "sizes on the other Cr": "2.56 to 2.66"}, "gap_eV": {"r²SCAN+rVV10": 1.7, "HSE06-D3(BJ)": 3.54}, "band_edges_from_the_vacuum_eV": {"r²SCAN+rVV10": {"highest_filled": -5.16, "lowest_empty": -3.45}, "HSE06-D3(BJ)": {"highest_filled": -6.39, "lowest_empty": -2.85}}, "dipole_e_Å": 0.0, "positions_Å": "Cr60 1.31 7.80 14.93; O117 2.99 8.68 14.37; O127 2.21 6.06 14.37; O130 0.54 7.76 13.18; O131 -0.12 6.57 15.38; O133 0.35 9.36 15.38"}, {"state": "WF₆", "formula": "WF₆", "bonded_neighbours_Å": {"W1": "F2 1.84, F3 1.84, F7 1.84, F5 1.84, F4 1.84, F6 1.84"}, "bader_charges_e": {"W1": 3.51, "F7": -0.58}}, {"state": "the surface with 1 W in place of its Cr atom, and 3 F adsorbed", "formula": "Cr₅₉WO₉₀F₃", "other_starts_relaxed_by_dft_lie_higher_by_eV": [0.04, 0.13, 0.13, 0.18, 0.34], "bonded_neighbours_Å": {"W150": "O116 1.68, O132 1.83, O130 1.91, O129 2.00, O126 2.06"}, "bonds_that_tie_it_to_the_surface_Å": {"W150": [1.83, 1.91, 2.0, 2.06]}, "ligands'_bonds_to_metal_atoms_Å": ["F: F151–Cr57 1.79", "F: F152–Cr13 2.13, F152–Cr34 2.05, F152–Cr47 1.99, F152–W150 2.61", "F: F153–Cr33 1.78"], "bader_charges_e": {"W150": 2.99, "F151": -0.69, "F152": -0.78, "F153": -0.67, "sum over the ligands": -2.14}, "moments_muB": {"cell": -3.0, "W150": 0.0, "sizes on the other Cr": "2.56 to 2.67"}, "gap_eV": {"r²SCAN+rVV10": 0.94, "HSE06-D3(BJ)": 2.61}, "band_edges_from_the_vacuum_eV": {"r²SCAN+rVV10": {"highest_filled": -6.03, "lowest_empty": -5.08}, "HSE06-D3(BJ)": {"highest_filled": -7.32, "lowest_empty": -4.72}}, "dipole_e_Å": -1.06, "positions_Å": "Cr13 0.37 5.73 13.64; Cr33 0.57 11.37 15.15; Cr34 -0.58 9.44 13.65; Cr47 1.24 7.39 11.29; Cr57 2.35 4.20 15.14; O116 2.03 7.76 17.09; O126 2.17 6.16 14.41; O129 2.90 8.63 14.44; O130 -0.09 6.64 15.38; O132 0.43 9.26 15.37; W150 1.46 7.75 15.51; F151 1.83 4.79 16.75; F152 0.49 7.79 13.09; F153 0.08 11.79 16.80"}, {"state": "CrF₃", "formula": "CrF₃", "bonded_neighbours_Å": {"Cr1": "F4 1.72, F2 1.72, F3 1.72"}, "bader_charges_e": {"Cr1": 1.84, "F2": -0.61, "F3": -0.61, "F4": -0.61}, "moments_muB": {"molecule": 3.0, "Cr1": 2.91}, "homo_lumo_gap_eV": {"r²SCAN+rVV10": 2.16, "HSE06-D3(BJ)": 4.72}, "positions_Å": "Cr1 7.87 8.10 8.32; F2 6.65 7.05 8.96; F3 9.36 8.30 9.16; F4 7.59 8.94 6.84"}]}, "run_times": ["r²SCAN+rVV10 relaxation in our DFT code, with the learned potential PET-MAD choosing the steps, 8 runs (150 to 153 atoms): 341 to 4,445 s each on 16 vCPUs (AMD EPYC, Intel Xeon).", "r²SCAN+rVV10 single point in our DFT code, with a search for lower electronic states, 7 runs (150 to 153 atoms): 132 to 400 s each on 16 vCPUs (AMD EPYC, Intel Xeon).", "search for low forms with the learned potential PET-MAD and D3(BJ), 4 runs (152 to 153 atoms): 1,909 to 3,615 s each on 16 vCPUs (AMD EPYC, Intel Xeon).", "search for low forms with the learned potential PET-MAD and D3(BJ) (150 atoms): 2,952 s on 32 vCPUs (AMD EPYC).", "rev-vdW-DF2 single point in our DFT code, with a search for lower electronic states, 2 runs (150 to 153 atoms): 69 to 198 s each on 16 vCPUs (AMD EPYC, Intel Xeon).", "RPBE single point in our DFT code, with a search for lower electronic states, 2 runs (150 to 153 atoms): 64 to 171 s each on 16 vCPUs (AMD EPYC, Intel Xeon).", "HSE06-D3(BJ) single point in our DFT code, with a search for lower electronic states (150 atoms): 34 s on one H200.", "ωB97M-V single point in our DFT code, with a search for lower electronic states (150 atoms): 69 s on one H200.", "search for a molecule's low forms with the learned potential OrbMol-v2, 2 runs (4 to 7 atoms): 25 to 27 s each on 8 vCPUs (AMD EPYC).", "r²SCAN+rVV10 relaxation of a molecule in our DFT code, with the learned potential OrbMol-v2 choosing the steps, 2 runs (4 to 7 atoms): 17 to 58 s each on 16 vCPUs (AMD EPYC).", "r²SCAN+rVV10 single point of a molecule in our DFT code, with a search for lower electronic states, 2 runs (4 to 7 atoms): 41 to 62 s each on 8 vCPUs (AMD EPYC).", "rev-vdW-DF2 single point of a molecule in our DFT code, with a search for lower electronic states, 2 runs (4 to 7 atoms): 24 to 33 s each on 8 vCPUs (AMD EPYC).", "RPBE single point of a molecule in our DFT code, with a search for lower electronic states, 2 runs (4 to 7 atoms): 15 to 17 s each on 8 vCPUs (AMD EPYC).", "HSE06-D3(BJ) single point of a molecule in our DFT code, with a search for lower electronic states, 2 runs (4 to 7 atoms): 8 to 13 s each on one H200.", "ωB97M-V single point of a molecule in our DFT code, with a search for lower electronic states, 2 runs (4 to 7 atoms): 12 to 26 s each on one H200.", "anneals by molecular dynamics, and relaxations with a learned potential, and not DFT (153 atoms): 102 s on one shared H100.", "HSE06-D3(BJ) single point in our DFT code, with a search for lower electronic states (153 atoms): 31 s on one H100."]}